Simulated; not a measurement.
{"formula": "Pd4PtIn5", "space_group": "P4/mmm", "property": "Bader charges", "method": {"name": "r²SCAN, with Bader's analysis of the density", "program": "our DFT code", "known_error": "In our tests on over 100 crystals, our DFT code's and VASP's mean charges of an element differed by 0.01 e in the median, and by about 0.3 e at most, in perchlorates, where our DFT code's match a calculation with all the electrons."}, "notes": ["Sites are numbered by element in the order of the structure's list, and are given only where an element's atoms differ by 0.05 e or more.", "A Bader charge is not an oxidation state: in a salt it's usually smaller, and in an alloy it also counts how the atoms share the space.", "Our own script averages the atoms' charges, and gives any maximum of the density on a bond between two like atoms of a non-metal or metalloid to those atoms.", "Electrons between the atoms, as in an electride, count as an atom's unless the density has a maximum there.", "The values leave out spin–orbit coupling."], "structure": {"cell": {"a": 3.275, "c": 16.304}, "sites": [["Pd", "2g", 0, 0, 0.2008], ["Pd", "2g", 0, 0, 0.4001], ["Pt", "1a", 0, 0, 0], ["In", "1d", 0.5, 0.5, 0.5], ["In", "2h", 0.5, 0.5, 0.1004], ["In", "2h", 0.5, 0.5, 0.3007]], "relaxed_in": "r²SCAN", "starting_structure": "a calculated one from the Alexandria database"}, "values": {"mean_charges_e": {"Pd": -0.61, "Pt": -0.96, "In": 0.68}, "charges_of_unlike_sites_e": {"In1": 0.62, "In2": 0.77, "In3": 0.62}, "mean_basin_volumes_Å3": {"Pd": 18.5, "Pt": 20.9, "In": 16.0}}, "ground_state": {"method": "r²SCAN", "program": "our DFT code", "energy_above_hull_meV_per_atom": 43, "magnetic_order": "none"}, "run_times": {"this_property": ["Our DFT code, r²SCAN single point with Bader charges (10 atoms, 484 k-points): 23 s on 4 vCPUs (AMD EPYC)."]}}